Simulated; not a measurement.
{"formula": "Na2U2PuSe6", "space_group": "C2/m", "property": "electric field gradients and quadrupole couplings", "method": {"name": "r²SCAN+rVV10", "program": "dft", "known_error": "In our tests on 74 crystals, none a known magnet or with a U, 83 quadrupole couplings lay typically 10% from the measured ones, but small ones can be far off, and in four salts with nearly degenerate d orbitals Fe's Mössbauer splittings were mostly 1.6 to 3 times too large."}, "notes": ["The gradients are for atoms at rest. Vzz is the tensor's principal value of largest size. A coupling is the size of eQVzz/h, for the isotope's tabulated quadrupole moment Q (Stone, IAEA, INDC(NDS)-0833, 2021). A site's number counts its element's sites in the structure's order.", "Spin–orbit coupling is left out, which can move the gradients at and beside U and Pu. In our tests it moved some heavy elements' by next to nothing, and Bi's in Bi₂Se₃ by over half.", "The gradients are those of the magnetic state, whose order, uneven filling of the orbitals or slight distortion can give a site a gradient or an asymmetry that the structure's symmetry forbids. Where it makes a site's atoms differ, the largest is given. An NQR line leaves out the hyperfine field of that order, which would split it.", "The remaining notes are on the crystal's structure and ground state.", "A partly filled 5f shell has several states in r²SCAN, and a calculation can end in one that is up to 0.1 eV per atom above the lowest, with another gap and another ranking of the magnetic orders.", "The ground state's moments on uranium and plutonium are the spins alone, without the orbital moments that spin–orbit coupling brings. The real moments on uranium and plutonium, and their order, may be quite different, or they may vanish.", "r²SCAN puts the filled 5f levels of uranium and plutonium too high and the empty ones too low, so the real gap may be much wider than r²SCAN's.", "r²SCAN+rVV10 can choose the wrong magnetic order, or give one to a crystal that really has none."], "caution": "The crystal's structure or ground state is in some doubt; see the notes after the results.", "structure": {"cell": {"a": 7.31, "b": 12.638, "c": 7.198, "beta": 109.71}, "sites": [["Na", "4g", 0, 0.1658, 0], ["U", "4h", 0, 0.3347, 0.5], ["Pu", "2c", 0, 0, 0.5], ["Se", "4i", 0.2581, 0, 0.2664], ["Se", "8j", 0.2418, 0.1705, 0.7328]], "relaxed_in": "r²SCAN+rVV10", "starting_structure": "a calculated one from the Alexandria database"}, "values": {"sites": {"Na": {"Vzz_1e21_V_per_m2": -0.052, "asymmetry": 0.72, "Vzz_axis": "at 50° to its shortest bond (to Se)", "isotope": "23Na", "quadrupole_coupling_size_MHz": 0.131, "highest_NQR_line_MHz": 0.071}, "U": {"Vzz_1e21_V_per_m2": null}, "Pu": {"Vzz_1e21_V_per_m2": null}, "Se1": {"Vzz_1e21_V_per_m2": -0.92, "asymmetry": 0.62}, "Se2": {"Vzz_1e21_V_per_m2": -2.76, "asymmetry": 0.5}}}, "ground_state": {"method": "r²SCAN+rVV10", "program": "dft", "energy_above_hull_meV_per_atom": 23, "magnetic_order": "ferromagnetic", "kind_of_order_is_decided_in_this_method": false}, "notes_on_the_results": {"notes": ["In 10²¹ V/m², Vzz comes out as +8.21 (asymmetry 0.30) at U and +15.5 (asymmetry 0.51) at Pu. That isn't given as a value, since the f shell may be partly filled, and this calculation can't be relied on for which of its orbitals are filled.", "The remaining notes are on the crystal's structure and ground state.", "The magnetic order is undecided, since the states that were compared may fill their orbitals differently."]}, "run_times": {"this_property": ["r²SCAN+rVV10 single point with electric field gradients, with its SCF unconverged, 2 runs (11 atoms, 600 k-points, spin-polarised): 17 to 20 min each on 16 vCPUs (Intel Xeon).", "r²SCAN+rVV10 single point with electric field gradients (11 atoms, 600 k-points, spin-polarised): 18 min on 32 vCPUs (Intel Xeon).", "r²SCAN+rVV10 single point with electric field gradients (11 atoms, 288 k-points, spin-polarised): 22 min on 16 vCPUs (Intel Xeon).", "Together these used 25 vCPU-hours."]}}